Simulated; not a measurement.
{"material": "amorphous Ge₁₈Se₄₉Te₂₂S₁₁", "family": "selector and phase-change alloys", "design": {"base": "Se", "second": "S", "second_percent": 11, "third": "Te", "third_percent": 22, "fourth": "Ge", "fourth_percent": 18}, "nominal_atomic_percent": {"Ge": 18.0, "S": 11.0, "Se": 49.0, "Te": 22.0}, "method": "One cell of this glass, which learned potentials quenched from the melt and DFT then relaxed. One cell's values scatter about the glass's. The melts were cooled under a load, which was chosen to bring six trial glasses near their measured densities. So fast a quench leaves more disorder than a real glass has, and the composition may really crystallise or unmix. The cells were relaxed in r²SCAN+rVV10 at one k-point, without spin, first by VASP and then more tightly by our DFT code, which moved this cell's atoms by up to 0.03 Å. The density, the neighbours, the spectrum and HSE06's levels are our DFT code's, of the cells as it left them. The moduli, the formation energy and any dielectric constant are VASP's, of the cells as VASP had left them. A cell counts as relaxed if no force is over 0.15 eV/Å. A learned potential proposes how the ions follow a strain or a field, and directions in which it slides are pinned. That can leave one cell's modulus a fifth too high. The moduli are Voigt's averages, an upper bound. Neighbours are counted within 0.4 Å of the sum of their covalent radii but not across four-membered rings, and their means are over the atoms. The mean bond length averages each kind of bond's median. The formation energy is from the elements' crystals and molecules, whose runs had their own cutoff and k-meshes, with no correction. The electrons' responses are plain r²SCAN's. The spectrum is our DFT code's, of independent electrons on a 2×2×2 mesh, with the empty bands raised by HSE06's shift. Tauc's line is fitted where α is 100,000 to 400,000 per cm. The index is at 1550 nm, from that spectrum alone. The index leaves out the defects' absorption, below the Tauc gap or under 0.25 eV in r²SCAN. From that cut up to the foot of the range of Tauc's fit, or to 0.2 eV above the cut if that is higher, ε₂ is capped by a curve of Tauc's form, (1 − cut/E)², which is scaled to meet the spectrum there, so that ε₂ falls to zero with no step. That shape is a choice. The cut, and the share of ε₂ that the cap keeps, are the whole glass's. A nearly gapless cell's index can be a fifth from the others'. In plain r²SCAN this cell's gap is 0.25 eV at Γ, but 0.10 eV on the spectrum's mesh, so a gap at Γ overstates its band gap.", "check_against_measurements": {"summary": "Against measurements on chalcogenide films and glasses, this method's mean error, and its root-mean-square error in a change, were: density 3% low and 4% (32 cases, and 1 with no value); Young's modulus 14% low and 20% (32 cases); index 7% high and 11% (18 cases); dielectric constant κ 4% high and 24% (8 cases, and 2 with no value); Tauc gap 22% low and 29% (27 cases). Over amorphous materials of all sorts, they were 1% high and 2% for 50 bond lengths, and 1% high and 13% for 53 coordination numbers. Between like materials the Tauc gap did no better than predicting no change. There were too few cases to judge dielectric constant κ. No formation energy or thermal conductivity was compared. The check didn't have the cap on the spectrum, or our DFT code's relaxation, spectra and levels, so the errors with those are untested.", "properties": {"density": {"bar": "met", "least_change_taken_as_resolved": "10%"}, "Young's modulus": {"bar": "missed, with an error in a change of 20%, against a bar of 13% and 44% for predicting no change", "least_change_taken_as_resolved": "22%"}, "refractive index": {"bar": "missed, with an error in a change of 11%, against a bar of 3.5% and 22% for predicting no change", "least_change_taken_as_resolved": "13%"}, "mean bond length": {"bar": "missed, with an error in a change of 2.7% among films, against a bar of 2% and 22% for predicting no change", "least_change_taken_as_resolved": "4%"}, "mean coordination number": {"bar": "missed, with an error in a change of 13% (15% among films), against a bar of 10% and 69% for predicting no change", "least_change_taken_as_resolved": "17%"}}, "failed": {"Tauc gap, between like materials": "an error in a change of 29%, against a bar of 9% and 24% for predicting no change"}}, "atoms_in_the_cell": {"Ge": 18, "S": 11, "Se": 49, "Te": 22}, "density_g_per_cm3": 4.463, "youngs_modulus_gpa": null, "mean_coordination": 2.36, "mean_bond_length_angstrom": 2.429, "formation_energy_ev_per_atom": -0.073, "refractive_index": 2.82, "tauc_gap_ev": 1.24, "bulk_modulus_gpa": null, "shear_modulus_gpa": null, "hse06_gap_between_levels_at_gamma_ev": 0.347, "failures": ["It gave no response to a field. As VASP had left it, its gap in r²SCAN is under 0.25 eV, which is too narrow for a finite field."], "structure_from_the_learned_potential": {"cubic_cell_side_angstrom": 14.717, "positions_angstrom": {"Ge": [[7.081, 12.919, 1.406], [14.109, 13.451, 5.498], [0.262, 9.562, 8.563], [7.72, 12.054, 10.579], [8.287, 0.219, 8.822], [2.785, 3.227, 5.997], [0.824, 1.037, 10.443], [0.761, 13.311, 8.743], [13.965, 10.539, 5.218], [8.345, 2.89, 4.501], [13.2, 9.081, 2.044], [14.661, 2.079, 4.363], [0.762, 10.448, 14.527], [3.674, 2.748, 9.435], [14.377, 3.063, 0.912], [7.724, 4.967, 2.385], [3.907, 9.394, 13.119], [10.073, 2.335, 7.645]], "S": [[9.079, 3.175, 2.405], [7.288, 0.982, 4.921], [0.611, 2.858, 6.337], [0.412, 11.363, 9.839], [2.373, 14.182, 10.037], [10.196, 0.1, 7.651], [14.555, 12.124, 3.745], [8.506, 14.129, 10.887], [10.255, 3.233, 5.606], [12.476, 7.297, 0.878], [1.511, 3.084, 9.882]], "Se": [[3.472, 2.677, 3.767], [5.325, 3.704, 11.972], [1.454, 7.677, 9.433], [0.333, 1.093, 12.742], [9.542, 10.707, 3.126], [5.072, 13.273, 2.671], [13.204, 10.365, 13.765], [11.758, 3.16, 10.819], [4.683, 4.835, 9.845], [13.999, 3.989, 3.098], [4.452, 10.765, 0.278], [1.933, 3.365, 0.284], [6.466, 7.229, 7.03], [11.376, 0.024, 12.762], [12.652, 11.946, 6.642], [4.046, 9.633, 4.0], [6.701, 4.588, 4.53], [8.774, 14.145, 4.38], [12.96, 4.178, 14.018], [13.751, 0.164, 9.139], [10.217, 9.219, 6.469], [7.835, 10.587, 1.562], [12.801, 8.672, 4.318], [8.045, 2.585, 8.831], [12.191, 11.017, 1.06], [6.788, 13.709, 13.912], [8.453, 10.077, 5.24], [6.619, 13.726, 7.648], [7.54, 10.979, 12.688], [12.851, 0.654, 4.947], [4.841, 1.524, 11.107], [5.053, 7.416, 12.84], [1.567, 8.891, 12.971], [14.361, 6.547, 8.37], [4.095, 10.554, 11.024], [0.829, 9.365, 1.925], [4.144, 1.815, 7.317], [5.63, 12.507, 9.44], [1.147, 9.715, 6.382], [9.051, 10.775, 9.066], [14.589, 5.371, 12.715], [1.385, 12.715, 14.586], [13.694, 0.799, 1.117], [12.876, 8.44, 8.778], [1.523, 13.606, 6.537], [12.02, 3.378, 8.507], [8.904, 14.282, 2.06], [8.874, 7.032, 2.313], [6.291, 4.833, 0.471]], "Te": [[3.925, 13.017, 13.816], [3.712, 5.937, 2.476], [1.899, 6.698, 4.376], [8.963, 5.404, 12.997], [13.687, 13.668, 12.87], [8.058, 8.522, 11.935], [1.605, 5.867, 14.533], [11.342, 1.46, 0.226], [10.301, 6.656, 6.339], [5.114, 8.395, 10.077], [3.27, 5.713, 6.544], [10.767, 8.809, 12.236], [11.252, 6.017, 2.488], [11.249, 10.903, 10.33], [6.068, 9.682, 7.712], [1.895, 0.747, 3.238], [8.918, 2.493, 13.008], [11.134, 5.681, 11.231], [6.543, 2.301, 14.471], [5.45, 11.628, 4.597], [5.341, 8.239, 2.174], [8.484, 6.333, 8.355]]}}, "structure_relaxed_by_dft": {"cubic_cell_side_angstrom": 14.584, "positions_angstrom": {"Ge": [[7.275, 12.817, 1.459], [14.223, 13.327, 5.407], [0.617, 9.541, 8.423], [7.554, 11.975, 10.347], [8.102, 0.268, 8.681], [2.766, 3.166, 5.952], [0.705, 1.157, 10.276], [0.914, 13.235, 8.653], [14.245, 10.411, 5.161], [8.511, 2.752, 4.575], [13.133, 9.086, 2.102], [14.493, 2.058, 4.239], [0.647, 10.387, 14.254], [3.528, 2.815, 9.441], [13.911, 3.007, 0.835], [7.659, 4.77, 2.49], [3.91, 9.313, 13.113], [10.145, 2.294, 7.731]], "S": [[9.212, 3.147, 2.486], [7.458, 0.827, 4.959], [0.589, 2.798, 6.231], [0.706, 11.28, 9.78], [2.35, 14.229, 10.069], [10.163, 0.051, 7.805], [0.162, 12.002, 3.663], [8.062, 14.11, 10.774], [10.424, 3.114, 5.655], [12.253, 7.371, 0.947], [1.329, 3.213, 9.646]], "Se": [[3.503, 2.567, 3.746], [4.423, 4.011, 12.167], [1.616, 7.571, 9.358], [0.04, 1.238, 12.525], [9.522, 10.322, 3.069], [5.278, 13.184, 2.754], [12.882, 10.29, 13.721], [11.933, 3.397, 10.935], [4.701, 4.84, 9.941], [13.703, 3.945, 3.047], [4.324, 10.751, 0.373], [1.647, 3.262, 0.266], [6.312, 7.01, 7.001], [11.076, 0.032, 12.135], [12.879, 11.754, 6.597], [4.016, 9.462, 3.897], [6.766, 4.345, 4.679], [8.911, 13.792, 4.532], [12.594, 4.387, 13.927], [13.646, 0.114, 8.907], [10.232, 9.161, 6.317], [7.857, 10.458, 1.456], [13.062, 8.501, 4.386], [7.999, 2.655, 8.669], [12.153, 11.104, 1.222], [6.812, 13.658, 13.871], [8.344, 9.888, 5.169], [6.521, 13.614, 7.393], [7.772, 10.959, 12.518], [12.786, 0.531, 4.869], [4.401, 1.736, 11.38], [5.179, 7.389, 12.952], [1.572, 8.883, 12.706], [14.572, 6.576, 7.914], [4.296, 10.512, 11.071], [0.889, 9.306, 1.771], [4.192, 1.894, 7.374], [5.475, 12.367, 9.129], [1.641, 9.771, 6.31], [8.964, 10.896, 8.77], [14.323, 5.391, 12.662], [1.207, 12.687, 14.314], [12.928, 0.848, 1.03], [13.075, 8.431, 8.293], [1.744, 13.607, 6.482], [12.022, 3.481, 8.594], [9.173, 14.04, 2.217], [8.632, 6.939, 2.321], [6.146, 4.479, 0.693]], "Te": [[3.727, 12.894, 13.654], [3.669, 5.752, 2.505], [1.77, 6.557, 4.297], [8.528, 4.97, 13.463], [13.334, 13.609, 12.594], [8.322, 8.536, 11.888], [1.438, 5.788, 14.551], [10.705, 1.393, 14.341], [10.266, 6.602, 6.209], [5.282, 8.333, 10.122], [3.173, 5.666, 6.473], [11.028, 8.612, 11.204], [11.082, 6.125, 2.606], [11.09, 11.175, 10.14], [5.948, 9.499, 7.654], [1.853, 0.716, 3.155], [8.064, 2.332, 12.718], [10.147, 5.284, 11.184], [6.255, 1.726, 0.161], [5.538, 11.378, 4.522], [5.167, 8.101, 1.99], [8.425, 6.213, 8.199]]}}, "structure_as_vasp_had_left_it": {"cubic_cell_side_angstrom": 14.586, "positions_angstrom": {"Ge": [[7.274, 12.821, 1.462], [14.228, 13.329, 5.402], [0.616, 9.534, 8.431], [7.551, 11.974, 10.347], [8.103, 0.267, 8.675], [2.779, 3.17, 5.955], [0.707, 1.161, 10.275], [0.916, 13.234, 8.651], [14.248, 10.407, 5.163], [8.515, 2.749, 4.576], [13.126, 9.089, 2.102], [14.504, 2.062, 4.235], [0.632, 10.392, 14.254], [3.533, 2.82, 9.446], [13.922, 3.007, 0.831], [7.657, 4.772, 2.492], [3.894, 9.318, 13.115], [10.155, 2.294, 7.731]], "S": [[9.212, 3.147, 2.482], [7.466, 0.817, 4.958], [0.598, 2.798, 6.233], [0.702, 11.28, 9.787], [2.355, 14.232, 10.067], [10.169, 0.047, 7.803], [0.167, 11.997, 3.659], [8.06, 14.114, 10.774], [10.435, 3.112, 5.65], [12.241, 7.372, 0.946], [1.331, 3.221, 9.644]], "Se": [[3.526, 2.561, 3.752], [4.416, 4.013, 12.179], [1.614, 7.559, 9.365], [0.044, 1.24, 12.527], [9.525, 10.324, 3.067], [5.278, 13.19, 2.764], [12.865, 10.294, 13.724], [11.956, 3.419, 10.935], [4.711, 4.842, 9.954], [13.713, 3.952, 3.043], [4.304, 10.752, 0.382], [1.658, 3.264, 0.261], [6.31, 6.998, 7.016], [11.079, 0.042, 12.127], [12.88, 11.757, 6.596], [4.018, 9.463, 3.898], [6.763, 4.339, 4.682], [8.925, 13.794, 4.53], [12.603, 4.393, 13.925], [13.648, 0.117, 8.904], [10.23, 9.16, 6.319], [7.861, 10.461, 1.452], [13.063, 8.495, 4.388], [8.0, 2.657, 8.656], [12.142, 11.111, 1.226], [6.798, 13.661, 13.875], [8.343, 9.883, 5.168], [6.522, 13.61, 7.385], [7.769, 10.958, 12.523], [12.791, 0.535, 4.862], [4.396, 1.737, 11.391], [5.161, 7.386, 12.956], [1.556, 8.891, 12.697], [14.567, 6.568, 7.921], [4.293, 10.517, 11.073], [0.883, 9.306, 1.768], [4.205, 1.897, 7.38], [5.472, 12.366, 9.121], [1.644, 9.766, 6.316], [8.963, 10.889, 8.771], [14.335, 5.396, 12.663], [1.192, 12.695, 14.319], [12.94, 0.846, 1.027], [13.072, 8.424, 8.302], [1.75, 13.606, 6.479], [12.03, 3.494, 8.592], [9.177, 14.046, 2.213], [8.628, 6.944, 2.325], [6.146, 4.488, 0.689]], "Te": [[3.716, 12.901, 13.662], [3.676, 5.751, 2.5], [1.772, 6.558, 4.294], [8.525, 4.979, 13.47], [13.333, 13.612, 12.59], [8.309, 8.533, 11.878], [1.449, 5.793, 14.558], [10.709, 1.393, 14.345], [10.274, 6.599, 6.203], [5.273, 8.327, 10.13], [3.183, 5.674, 6.474], [11.021, 8.606, 11.208], [11.081, 6.128, 2.613], [11.091, 11.172, 10.143], [5.949, 9.495, 7.661], [1.866, 0.719, 3.151], [8.068, 2.331, 12.73], [10.144, 5.283, 11.184], [6.245, 1.724, 0.161], [5.54, 11.379, 4.531], [5.169, 8.109, 1.98], [8.434, 6.203, 8.203]]}}, "notes_on_the_results": {"why_null": "Values of youngs_modulus_gpa, bulk_modulus_gpa and shear_modulus_gpa that aren't known to be sound are left out."}, "run_times": ["melt and quench on a learned NEP in LAMMPS, and an anneal on PET-MAD-S 1.6, 6 runs (100 atoms): 700 to 916 s each on 4 vCPUs (AMD EPYC, Intel Xeon).", "r²SCAN+rVV10 relaxation in our DFT code, 6 runs (100 atoms): 67 to 298 s each on 8 vCPUs (AMD EPYC, Intel Xeon).", "r²SCAN optical spectrum and HSE06 levels in our DFT code, 6 runs (100 atoms): 112 to 203 s each on 16 vCPUs (AMD EPYC, Intel Xeon)."]}